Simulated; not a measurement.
{"formula": "Cs2TiSnO4", "space_group": "Pmmn", "property": "refractive index and optical absorption", "method": {"name": "r²SCAN by independent particles, moved to HSE06's gap, without excitons, local fields, phonons or spin–orbit coupling", "program": "dft", "known_error": "In our tests on 54 crystals with direct gaps over 1.2 eV, it missed the refractive index measured below the gap by 3% on average, while Abbe numbers were about a quarter too high, and absorption near the edge was often only half the measured."}, "notes": ["The onsets share the error of HSE06's gap. In our tests on 25 oxides of early transition metals to which it gave 2 to 4 eV, HSE06 missed the measured gap, mostly an edge of absorption, by 0.4 eV on average, and was usually too wide.", "Coordinates of k are in the reciprocal axes of the conventional cell.", "The remaining notes are on the crystal's structure and ground state.", "In a wide-gap oxide of Ti, V, Nb, Ta, Mo or W, the gap in r²SCAN is typically 0 to 15% below the measured edge of absorption, by our tests."], "structure": {"origin_choice": 2, "cell": {"a": 6.148, "b": 8, "c": 6.963}, "sites": [["Cs", "4e", 0.25, 0.512, 0.2079], ["Ti", "2a", 0.25, 0.25, 0.6227], ["Sn", "2b", 0.25, 0.75, 0.7224], ["O", "4e", 0.25, 0.0621, 0.7616], ["O", "4f", 0.5021, 0.25, 0.4731]], "relaxed_in": "r²SCAN", "starting_structure": "a calculated one from the Alexandria database"}, "values": {"refractive_index_at_long_wavelengths": 1.95, "electronic_permittivity": 3.81, "refractive_index_at_589_nm": 2.02, "refractive_index_at_589_nm_by_polarisation": {"along a": 2.03, "along b": 2.08, "along c": 1.94}, "birefringence_at_long_wavelengths": 0.117, "birefringence_at_589_nm": 0.137, "abbe_number": 20, "onset_of_direct_absorption_at_1_per_μm_eV": 3.89, "onset_above_band_gap_eV": 0.09, "onset_of_direct_absorption_at_10_per_μm_eV": 4.17, "direct_absorption_at_589_nm_per_μm": 0, "efficiency_of_an_ideal_solar_cell_0.5_μm_thick_by_direct_absorption_percent": 0.1}, "ground_state": {"method": "r²SCAN", "program": "dft", "energy_above_hull_meV_per_atom": 59, "magnetic_order": "none"}, "notes_on_the_results": {"notes": ["Every transition is moved up by 0.64 eV, which makes the least direct gap 3.87 eV, as in HSE06. The band gap in HSE06 is 3.81 eV, and without phonons nothing is absorbed between the two.", "The transition across r²SCAN's least direct gap, at a point near k = (0.34, 0, 0.07), is weak: its Kane energy 2|p|²/m is 0.14 eV, as a mean over polarisations (0.37 along a, 0.00 along b and 0.05 along c). The first transition at that point whose mean Kane energy is 1 eV or more lies 0.55 eV higher.", "Some polarisation reaches 1 per μm at 3.87 eV, and at 4.19 eV all of them do, a spread of 0.32 eV. By axis, it is first reached at 3.87 eV along a, 4.19 eV along b and 4.17 eV along c.", "Up to 11 eV, the mean ε₂, smoothed by 0.1 eV, has 6 peaks, of which the lowest in energy and the most prominent are 2.3 at 4.4 eV, 4.6 at 5.1 eV, 4.5 at 6.6 eV and 4.2 at 8.1 eV."]}, "run_times": {"this_property": ["HSE06 single point with band energies (16 atoms, 3×3×3 k-mesh, bands at 11 k-points): 33 s on 16 vCPUs (Intel Xeon).", "r²SCAN single point with independent-particle optics (16 atoms, 48 k-points, 24-point k-mesh for the optics, 143 bands, k·p interpolation between the k-points): 2.0 min on 4 vCPUs (Intel Xeon).", "r²SCAN single point with independent-particle optics (16 atoms, 48 k-points, 1 k-point for the optics, 41 empty bands): 33 s on 4 vCPUs (Intel Xeon).", "Together these used 19 vCPU-minutes."]}}